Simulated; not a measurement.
{"formula": "CsIrV2O8", "space_group": "P-3", "property": "magnetocrystalline anisotropy and orbital moments", "method": {"name": "r²SCAN with spin–orbit coupling, by second variation with a local stand-in for r²SCAN's exchange–correlation kernel in the spins' response", "program": "dft", "known_error": "On 20 ferromagnetic metals in our tests, given their measured structures and orders, it had the measured easy direction for 15 and the anisotropy constant within a factor of two for 10, but another order can reverse its sign."}, "notes": ["These values belong to the calculated collinear order, which may well not be the real one, and another order would have others.", "The finest k-mesh has 1,536 points, with 121 empty bands and a smearing of 0.1 eV.", "An element's sites are numbered as they come in the structure.", "The remaining notes are on the crystal's structure and ground state.", "Without a U, r²SCAN can turn an insulating oxide or halide with moments into a metal.", "The magnetic orders were compared without spin–orbit coupling, which is strong on Ir, and can change which is lowest.", "r²SCAN can give a metal moments that are too large, or that the real one lacks, and can choose the wrong order."], "caution": "The crystal's structure or ground state is in some doubt; see the notes after the results.", "structure": {"cell": {"a": 5.436, "c": 8.242}, "sites": [["Cs", "1a", 0, 0, 0], ["Ir", "1b", 0, 0, 0.5], ["V", "2d", "1/3", "2/3", 0.2984], ["O", "2d", "1/3", "2/3", 0.1018], ["O", "6g", 0.0969, 0.3225, 0.3635]], "relaxed_in": "r²SCAN", "starting_structure": "a calculated one from the Alexandria database"}, "values": {"anisotropy_constant_MJ_per_m3": null}, "ground_state": {"method": "r²SCAN", "program": "dft", "energy_above_hull_meV_per_atom": 54, "magnetic_order": "ferromagnetic", "kind_of_order_is_decided_in_this_method": false}, "notes_on_the_results": {"notes": ["None of the figures below is given as a value, since it is an oxide or a halide that comes out as a metal, which is often false and then spoils the anisotropy.", "Spin–orbit coupling is added to the collinear state by second variation. In r²SCAN the spin moments within atomic spheres are Ir 0.77, O1 0.06, O2 0.11 μB. The net spin moment gives μ₀M = 0.11 T.", "The easy axis comes out as c. Spins at right angles to it, along a, cost 38.32 meV per magnetic atom more, so K = 29.11 MJ/m³, to within about 0.73 from the k-points and their smearing.", "Orbital moments within atomic spheres, in second variation, with the spins along c and then along a, and positive where parallel to the atom's spin: Ir 0.147 and 0.100; V 0.016 and −0.005; O1 −0.004 and 0.002; O2 0.015 and 0.010 μB.", "The remaining notes are on the crystal's structure and ground state.", "The magnetic order is undecided, since the lowest states are too close to rank with confidence.", "The Ir ions lie on a symmetry axis and, by a rough count from the net moment, may have their d level partly filled, and no run started from a Jahn–Teller distortion that alternates from ion to ion. So r²SCAN could have missed a gap that needs such a distortion, or an order of the orbitals or charges."]}, "run_times": {"this_property": ["r²SCAN single point with force-theorem magnetic anisotropy, 2 runs (12 atoms, 192 k-points, spin-polarised): 15 s and 2.8 min (1,536-point k-mesh for the non-self-consistent bands) on 16 vCPUs.", "pymatgen, Ewald sums of magnetic dipoles: 1 s on 4 vCPUs (AMD EPYC).", "Together these used 49 vCPU-minutes."]}}